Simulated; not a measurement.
{"formula": "Ba2ScGeO6", "space_group": "Fm-3m", "property": "band gap", "method": {"name": "HSE06, without phonons or spin–orbit coupling", "program": "dft", "known_error": "In our tests HSE06 and r²SCAN disagreed on which magnets are half-metals, as on Co₂MnSi and Co₂FeSi, and we have no test of one spin's gap against measurement."}, "notes": ["HSE06 exaggerates a metal's splitting of the spins, and can make a half-metal of one that really has no such gap, or no moments.", "The calculation keeps the crystal's symmetry, so it could miss a gap that needs orbitals or charges to order, or atoms to pair.", "The remaining notes are on the crystal's structure and ground state.", "r²SCAN can give a metal moments that are too large, or that the real one lacks, and can choose the wrong order."], "caution": "The crystal's structure or ground state is in some doubt; see the notes after the results.", "values": {"band_gap_eV": 0.0, "gap_of_one_spin_eV": 6.42, "sizes_of_the_largest_moments_within_atomic_spheres_μB": {"O": 0.17}}, "structure": {"cell": {"a": 8.074}, "sites": [["Ba", "8c", 0.25, 0.25, 0.25], ["Sc", "4a", 0, 0, 0], ["Ge", "4b", 0.5, 0.5, 0.5], ["O", "24e", 0.2624, 0, 0]], "relaxed_in": "r²SCAN", "starting_structure": "a calculated one from the Alexandria database"}, "ground_state": {"method": "r²SCAN", "program": "dft", "energy_above_hull_meV_per_atom": 87, "band_gap_eV": 0.0, "magnetic_order": "ferromagnetic"}, "notes_on_the_results": {"notes": ["It is a half-metal in HSE06: the majority spin has a gap of 6.42 eV, with the Fermi level about 0.5 eV above the gap's lower edge.", "In r²SCAN it is a half-metal too.", "The remaining notes are on the crystal's structure and ground state.", "The crystal's carriers and moments are those of holes in its anions' p bands. A functional without exact exchange spreads such holes too far, and so can a hybrid on the same symmetric structure. A real crystal would probably trap them, on single anions or in bonds between two, and not be a magnetic metal."]}, "run_times": {"this_property": ["HSE06 single point with band energies (10 atoms, 5×5×5 k-mesh, bands at 6 k-points, spin-polarised): 39 s on 16 vCPUs (Intel Xeon)."]}}